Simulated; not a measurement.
{"formula": "CoPdF6", "space_group": "R-3", "property": "a calculation that gave no result", "of": {"calculation": "spin-polarised G₀W₀", "settings": {"start": "r²SCAN"}}, "method": {"name": "spin-polarised G₀W₀, for the crystal as relaxed in r²SCAN+U (U = 2.3 eV on Co)", "program": "VASP 6.6.1"}, "notes": ["The remaining notes are on the crystal's structure and ground state.", "In our tests on five chlorides and bromides, the gap in r²SCAN with a U was up to 1.5 eV too narrow. We have tested no fluoride, whose gap may be several eV too narrow.", "r²SCAN+U can choose the wrong magnetic order, or give one to a crystal that really has none."], "structure": {"cell": {"a": 4.966, "c": 13.575}, "sites": [["Co", "3a", 0, 0, 0], ["Pd", "3b", 0, 0, 0.5], ["F", "18f", 0.0077, 0.3573, 0.2486]], "relaxed_in": "r²SCAN+U (U = 2.3 eV on Co)", "starting_structure": "a calculated one from the Alexandria database"}, "ground_state": {"method": "r²SCAN+U", "program": "our DFT code", "energy_above_hull_meV_per_atom": 0, "magnetic_order": "ferromagnetic"}, "notes_on_the_results": {"notes": ["In VASP the d electrons didn't stay in the orbitals that they fill in the ground state."]}, "run_times": {"this_calculation": ["VASP, G₀W₀@r²SCAN quasiparticle energies with ground states in r²SCAN+U and r²SCAN, 3 runs (8 atoms, 256 bands, 100 eV screening cutoff, spin-polarised): from 99 s (4 k-points) to 3.0 min (16 k-points) on 16 vCPUs, summing to 7.2 min.", "VASP, G₀W₀@r²SCAN+U quasiparticle energies with their ground state (8 atoms, 4 k-points, 256 bands, 100 eV screening cutoff, spin-polarised): 82 s on 16 vCPUs (Intel Xeon).", "Together these used 2.3 vCPU-hours."]}}